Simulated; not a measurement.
{"property": "core-level binding energies and their shifts (XPS)", "surface": "AlN(0001), with OH on three in four of the top Al atoms and H₂O on the rest", "species": "Hf(NMe2)4 (tetrakis(dimethylamido)hafnium), after a reaction on the surface. It has become C8H26HfN4 (with H2 from the slab, bonded to the surface's O). Within the adsorbate 1 C–H bond opened and 1 N–H bond formed. Within the slab 3 O–H bonds opened and 1 O–H bond formed.", "structure_from": "r²SCAN+rVV10 in our DFT code relaxed it, after a search with a learned potential. That search was for the whole adsorbate and met this product on the way, so other products may lie lower, and the barrier to it wasn't calculated. In that functional it lies at -2.19 eV from the clean slab and the free adsorbate.", "series": ["Core levels of the products of the adsorption of Hf(NMe2)4 on hydroxylated (0001) faces of semiconductors, changing the compound", "Core levels of the products of the adsorption of Hf(NMe2)4 on AlN(0001), changing how the surface is ended"], "slab": "The slab was cut from the bulk crystal, with 4 bilayers, and H on three in four of the back's N atoms, which fills its bands. The lowest 2 bilayers and those H are held. The top's arrangement is the lowest in DFT of several that annealing with the learned potential PET-MAD-S proposed. Here its cell has 52 N, 48 Al, 48 H, 12 O, Hf and 8 C in all, on 1.00 nm², which makes 1.00 of the added species per nm². The slab is undoped, so the field of the crystal's spontaneous polarisation isn't screened by carriers. Its lowest empty level lies at its back, which narrows its gap and can take an adsorbate's electron. The clean face is metastable, as a rearranged form of a slab of 132 atoms lies about 2.1 eV lower in r²SCAN+rVV10.", "definition": "A binding energy is the energy that takes one electron out of that atom's core shell, with the other electrons relaxed and the nuclei held, as in the main line of an X-ray photoelectron spectrum (XPS). It counts from the clean face's vacuum level, with the substrate's own lines held where they are on the clean face, as spectra are aligned in practice. A measured spectrum counts from the sample's Fermi level, and so lies several eV lower, so it's the distances between the lines here, the substrate's included, that compare with one. A shift is this line less the other, so that a positive one is a higher binding energy. Its initial-state part is the change in the depth of the shell's Kohn–Sham level without a hole, and its final-state part is the rest, which is negative where the hole is better screened. Satellites, multiplets and vibrations are left out.", "method": "Plane-wave PAW DFT in VASP 6.6.1, in r²SCAN, HSE06 and PBEsol, all on that one structure, with a cutoff of 450 eV, real-space projectors, Gaussian smearing of 0.05 eV, the Γ point, and the Coulomb kernel cut off across the vacuum. The PAW files are N_GW, Al_GW, H, O, Hf_sv_GW and C. Each energy is the difference of two self-consistent total energies, with and without the hole (ΔSCF). The hole is spherical and has no spin, and the rest of the core is frozen. The runs have no spin. The electron leaves the slab. Our own classical correction turns the thin slab, with a hole in every cell, into a thick solid with one hole. It treats the hole as a charge in a layered dielectric (after Komsa and Pasquarello, Phys. Rev. Lett. 110, 095505, 2013), whose permittivity is the slab's own answer to a field in r²SCAN. With a hole the bands' fillings are held, with few or no empty bands, so VASP's warnings of too few bands and of their order are expected. The energy is minimised until a step gains under 3 meV, or for at most 16 steps (twice, if those still gain over 30), in PBEsol from the ground state's orbitals, and then in each other functional from the last one's. That aims at the state which grows out of the ground state, though where the hole pulls an empty level down, electrons can drift into it. Charges are Bader's, from critic2, and count the hole's own. They're only a rough guide to a shift, since a hole makes its atom's basin swell, and the border between two atoms of one element moves easily. So a species' gain of Bader electrons overstates what the hole draws from the slab, most of all where its atom is bonded to the surface. A bond here is a distance within about 0.4 Å of the sum of two covalent radii.", "scale": "The calculation gives only differences, so each functional is made to match one measured line of each element, which no shift depends on: Hf 4f7/2 at 14.2 eV from the Fermi level in hafnium (as given by the X-Ray Data Booklet), with HSE06 made to match r²SCAN on HfCl4 gas instead; N 1s at 405.52 eV in NH3 gas (as given by Jana and Herbert, 2023); C 1s at 290.84 eV in CH4 gas (as given by Wang and Chong, 2025); O 1s at 539.9 eV in H2O gas (as given by Ozaki et al., 2016); Al 2p3/2 at 72.7 eV from the Fermi level in aluminium (as given by Preobrajenski et al., 2021), with HSE06 made to match r²SCAN on AlCl3 gas instead. ", "known_errors": "Our lab check was on OH, water and small molecules on oxides, half of them on TiO₂. r²SCAN missed 14 measured shifts between two lines of one element in one sample by 0.30 eV on average, or 11% of their mean size (HSE06 by 0.31 eV and PBEsol by 0.29 eV), and by 1.1 at most, and had the right sign in 14 of the 14 of 0.2 eV or more. It missed 4 distances between lines of unlike elements by 0.34 eV on average, or 0.16% (HSE06 by 0.26 eV and PBEsol by 0.53 eV), and by 0.5 at most. That met our own marks. It had no case like this one, with such a species on this sort of substrate, so these values' errors may be larger. A transition metal's own line in a compound is less sure: r²SCAN missed 6 measured shifts of Ti, Cr, Fe and Co between gases by 0.45 eV on average, or 18% (HSE06 by 0.30 eV). The scale of Hf and Al is set in a metallic crystal, and carries over to other materials less well. On such scales r²SCAN's binding energies of gases were off from measurements by -0.1 to +0.1 eV for Sn, -1.2 to -0.3 eV for Ti, -1.1 to -0.3 eV for Cr, +0.3 to +0.4 eV for Fe and +0.2 to +0.9 eV for Co (at most 0.3%), and no other element was tested. A distance between such a line and another element's has that error too, and shifts between like compounds should be surer. On the molecules by which we chose the PAW files, r²SCAN's shifts differed on average from those of all-electron PySCF, whose whole core relaxes, by 0.04 eV for Hf (2%; 3 molecules; 0.25 eV in the final-state part alone), 0.04 eV for N (1%; 8 molecules; 0.02 eV in the final-state part alone), 0.05 eV for C (1%; 10 molecules; 0.03 eV in the final-state part alone), 0.03 eV for O (2%; 8 molecules; 0.05 eV in the final-state part alone) and 0.15 eV for Al (6%; 6 molecules; 0.09 eV in the final-state part alone). In tests on a few insulators and semiconductors, a line moved by 0.03 eV on average and 0.16 at most with the holes twice as far apart, at the same coverage (21 holes, in PBEsol); by 0.03 eV on average and 0.10 at most with a thicker slab (9 holes, in PBEsol); by 0.01 eV on average and 0.08 at most with a finer k-mesh (15 holes, in PBEsol); by 0.03 eV on average and 0.13 at most with a cutoff of 600 eV and exact projectors (9 holes, in r²SCAN). Between our thin slabs of one compound, the distance of the substrate's own lines from each other varies by up to about 0.4 eV (0.7 in SrTiO₃). No shift of a surface species from a free molecule was checked against measurements, and such a one also has the error of the face's vacuum level. The lines are for this coverage, and include the field of the species in the other cells. In three PBEsol tests outside metals, a quarter of the coverage moved a line by 0.14 to 0.37 eV, or 14 to 27% of the species' change to the vacuum level. A line also depends on its structure: bonds 0.02 Å shorter moved one molecule's Hf 4f by 0.22 eV.", "substrate": {"about": "Its own lines are of a hole on one atom near the clean slab's middle, which is only 5 Å under its outermost atoms, moved by their initial-state shifts to the mean of that element's atoms there.", "doubt": "This polar slab has a field of its own, which tilted the inner levels by about 0.38 eV a bilayer in a PBEsol test of one ending. That lowers the top's lines against the substrate's own by roughly 0.55 eV, which isn't taken out, and can be most of a shift.", "binding_energy_eV": {"Al 2p3/2": {"r²SCAN": 78.52, "HSE06": 78.49, "PBEsol": 78.33}, "N 1s": {"r²SCAN": 401.79, "HSE06": 401.89, "PBEsol": 401.9}}, "standard_deviation_of_those_atoms'_levels_in_r²SCAN_eV": {"Al": 0.2, "N": 0.04}, "electronic_permittivity_in_the_slab's_middle_in_r²SCAN": 4.3, "change_of_the_vacuum_level_from_the_clean_face's_in_r²SCAN_eV": -1.57}, "lines": [{"line": "Hf 4f7/2", "atom": "Hf1", "which_is": "Hf in C8H26HfN4, bonded to 4 N, and to O of the surface", "atoms_like_it_with_itself": 1, "bond_lengths_ang": {"N": [1.99, 2.08, 2.21, 2.26], "surface O": [2.22]}, "height_over_the_clean_face's_outermost_heavy_atom_ang": 2.3, "binding_energy_eV": {"r²SCAN": 21.99, "HSE06": 22.08, "PBEsol": 21.57}, "shifts": [{"from": "free Hf(NMe2)4's Hf bonded to 4 N", "eV": {"r²SCAN": 1.79, "HSE06": 1.89, "PBEsol": 1.66}, "initial-state_part_in_r²SCAN_eV": 2.69, "final-state_part_in_r²SCAN_eV": -0.9}], "in_r²SCAN": {"bader_charge_without_and_with_the_hole_e": [2.42, 2.41], "species'_gain_of_bader_electrons_with_the_hole": 0.19, "correction_for_the_hole's_images_already_included_eV": 3.96}}, {"line": "N 1s", "atom": "N2", "which_is": "N in C8H26HfN4, bonded to H, 2 C and Hf", "atoms_like_it_with_itself": 2, "bond_lengths_ang": {"H": [1.08], "C": [1.47, 1.48], "Hf": [2.21]}, "hydrogen_bonds": ["donated to O, 1.49 Å from the H"], "height_over_the_clean_face's_outermost_heavy_atom_ang": 2.2, "binding_energy_eV": {"r²SCAN": 405.17, "HSE06": 405.33, "PBEsol": 405.19}, "shifts": [{"from": "the substrate's own line", "eV": {"r²SCAN": 3.39, "HSE06": 3.44, "PBEsol": 3.29}, "initial-state_part_in_r²SCAN_eV": 2.54, "final-state_part_in_r²SCAN_eV": 0.85}, {"from": "free Hf(NMe2)4's N bonded to 2 C and Hf", "eV": {"r²SCAN": 2.22, "HSE06": 2.33, "PBEsol": 2.06}, "initial-state_part_in_r²SCAN_eV": 2.79, "final-state_part_in_r²SCAN_eV": -0.57}], "in_r²SCAN": {"bader_charge_without_and_with_the_hole_e": [-1.28, -1.23], "species'_gain_of_bader_electrons_with_the_hole": 0.13, "range_of_the_like_atoms'_initial-state_shifts_from_this_one_eV": [0.0, 0.24], "correction_for_the_hole's_images_already_included_eV": 3.88}}, {"line": "C 1s", "atom": "C3", "which_is": "C in C8H26HfN4, bonded to 3 H and N", "atoms_like_it_with_itself": 8, "bond_lengths_ang": {"H": [1.09, 1.1, 1.1], "N": [1.45]}, "height_over_the_clean_face's_outermost_heavy_atom_ang": 5.1, "binding_energy_eV": {"r²SCAN": 291.55, "HSE06": 291.64, "PBEsol": 291.47}, "shifts": [{"from": "free Hf(NMe2)4's C bonded to 3 H and N (the mean of 8 such atoms, at 290.92 eV in r²SCAN, which lie from 290.85 to 290.98)", "eV": {"r²SCAN": 0.64, "HSE06": 0.7, "PBEsol": 0.58}, "initial-state_part_in_r²SCAN_eV": 1.49, "final-state_part_in_r²SCAN_eV": -0.85}], "in_r²SCAN": {"bader_charge_without_and_with_the_hole_e": [0.39, -0.75], "species'_gain_of_bader_electrons_with_the_hole": 0.13, "range_of_the_like_atoms'_initial-state_shifts_from_this_one_eV": [-0.2, 0.32], "correction_for_the_hole's_images_already_included_eV": 4.23}}, {"line": "N 1s", "atom": "N4", "which_is": "N in C8H26HfN4, bonded to 2 C and Hf", "atoms_like_it_with_itself": 2, "bond_lengths_ang": {"C": [1.45, 1.46], "Hf": [2.08]}, "height_over_the_clean_face's_outermost_heavy_atom_ang": 4.4, "binding_energy_eV": {"r²SCAN": 403.64, "HSE06": 403.73, "PBEsol": 403.75}, "shifts": [{"from": "the substrate's own line", "eV": {"r²SCAN": 1.85, "HSE06": 1.83, "PBEsol": 1.84}, "initial-state_part_in_r²SCAN_eV": 1.33, "final-state_part_in_r²SCAN_eV": 0.52}, {"from": "free Hf(NMe2)4's N bonded to 2 C and Hf", "eV": {"r²SCAN": 0.68, "HSE06": 0.72, "PBEsol": 0.62}, "initial-state_part_in_r²SCAN_eV": 1.59, "final-state_part_in_r²SCAN_eV": -0.91}], "in_r²SCAN": {"bader_charge_without_and_with_the_hole_e": [-1.26, -1.2], "species'_gain_of_bader_electrons_with_the_hole": 0.15, "range_of_the_like_atoms'_initial-state_shifts_from_this_one_eV": [0.0, 0.29], "correction_for_the_hole's_images_already_included_eV": 4.12}}, {"line": "O 1s", "atom": "O5", "which_is": "surface O bonded to H and Al, and to Hf of the species", "atoms_like_it_with_itself": 1, "bond_lengths_ang": {"H": [1.01], "Al": [1.86], "species Hf": [2.22]}, "hydrogen_bonds": ["donated to O, 1.66 Å from the H"], "height_over_the_clean_face's_outermost_heavy_atom_ang": 0.1, "binding_energy_eV": {"r²SCAN": 537.0, "HSE06": 537.03, "PBEsol": 536.88}, "in_r²SCAN": {"bader_charge_without_and_with_the_hole_e": [-1.47, -0.89], "correction_for_the_hole's_images_already_included_eV": 3.68}}, {"line": "O 1s", "atom": "O6", "which_is": "surface O bonded to H and Al", "atoms_like_it_with_itself": 2, "bond_lengths_ang": {"H": [0.97], "Al": [1.76]}, "hydrogen_bonds": ["accepted from O, 1.99 Å from the H"], "height_over_the_clean_face's_outermost_heavy_atom_ang": 0.0, "binding_energy_eV": {"r²SCAN": 535.98, "HSE06": 535.95, "PBEsol": 535.93}, "in_r²SCAN": {"bader_charge_without_and_with_the_hole_e": [-1.46, -0.88], "range_of_the_like_atoms'_initial-state_shifts_from_this_one_eV": [0.0, 0.16], "correction_for_the_hole's_images_already_included_eV": 3.6}}], "agreement_of_the_functionals": {"shifts_whose_sign_they_agree_on": 6, "shifts_whose_sign_they_disagree_on": 0, "their_mean_span": "0.15 eV, or 9% of the shifts' mean size"}, "clean_face's_top_atoms'_binding_energies_in_r²SCAN_eV": ["O bonded to H and Al, 0.0 Å deep: 536.32", "N bonded to 4 Al, 2.4 Å deep: 401.63", "O bonded to 2 H and Al, 0.0 Å deep: 538.47"], "structure": {"about": "In Å, with z along the outward normal. The atoms with lines are numbered, and the rest of the species and the slab's nearest atoms follow.", "cell_ang": [[10.752, 0.0, 0.0], [-5.376, 9.311, 0.0], [0.0, 0.0, 27.0]], "atoms": ["Hf1 0.00 0.00 0.00", "N2 0.04 -2.21 -0.11", "C3 1.38 -0.73 2.79", "N4 0.27 -0.15 2.06", "O5 0.42 -0.11 -2.17", "O6 2.79 -4.47 -2.34", "H 1.02 -4.05 0.12", "H 0.07 -2.49 -1.15", "C 1.91 2.58 0.57", "N 1.87 1.26 -0.10", "C 3.06 0.48 0.31", "H 1.61 2.49 1.61", "H 2.93 2.99 0.52", "H 1.26 3.27 0.04", "H 3.96 0.92 -0.13", "H 2.99 -0.54 -0.08", "H 3.15 0.46 1.39", "C -3.12 0.40 0.43", "N -1.77 0.89 0.20", "C -1.68 2.32 0.44", "H -3.83 0.86 -0.27", "H -3.18 -0.68 0.28", "H -3.45 0.63 1.45", "H -0.67 2.68 0.28", "H -1.96 2.57 1.47", "H -2.33 2.88 -0.25", "C 1.10 -3.02 0.50", "C -1.29 -2.70 0.33", "H 2.09 1.46 -1.11", "H 2.09 -2.64 0.22", "H 1.01 -3.03 1.58", "H -2.04 -2.31 -0.35", "H -1.32 -3.79 0.25", "H -1.48 -2.40 1.37", "C -0.67 0.34 3.05", "H 2.12 -1.19 2.14", "H 1.90 0.02 3.41", "H 1.03 -1.51 3.49", "H -1.56 0.77 2.59", "H -1.00 -0.47 3.72", "H -0.22 1.11 3.70", "H 1.89 -4.64 -2.01", "H 1.27 -0.66 -2.17", "O 0.01 -3.33 -2.38", "O 3.02 1.82 -2.37", "Al 2.79 -4.61 -4.10", "Al 0.14 0.01 -4.01", "H -0.76 -3.90 -2.18", "H 2.68 -2.50 -2.05", "H -2.31 1.02 -1.86", "H 3.96 1.99 -2.15", "O -2.58 -1.30 -2.28", "H -1.05 3.03 -2.11", "H -3.46 -0.95 -2.04", "O -2.53 1.81 -2.37", "O 2.65 -1.56 -2.32", "H -4.43 2.49 -2.04", "H -0.06 4.38 -2.18", "H -5.92 -0.69 -1.97", "H -2.49 -5.52 -2.00", "O -5.19 -0.16 -2.31", "O -0.13 3.31 -2.31", "N 1.89 -3.07 -4.72", "N 1.92 0.04 -4.65", "O -2.51 -4.60 -2.32"]}, "run_times": ["the ground state of a slab in VASP, in PBEsol and then r²SCAN and then HSE06, with its answer to a field (169 atoms): 1,289 s on 16 vCPUs (AMD EPYC).", "a core hole of a slab in VASP, in PBEsol and then r²SCAN and then HSE06, 6 runs (169 atoms): 660 to 1,217 s each on 16 vCPUs (AMD EPYC, Intel Xeon)."]}